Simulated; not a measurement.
{"formula": "Na2NiRhF8", "space_group": "Cmmm", "property": "effective masses", "method": {"name": "r²SCAN+U without spin–orbit coupling or phonons, as the bare bands' conductivity masses, averaged over each edge's carriers at 300 K", "program": "The DFT code and BoltzTraP2 26.3.1"}, "notes": ["A carrier's mass is the harmonic mean over directions.", "The distance to the next band is the least at one k-point, among the states within 0.1 eV of the edge.", "The moments are held in their order, which a real crystal may have lost at 300 K. Another order, even of nearly the same energy, can halve or double a heavy mass.", "Values are capped at 50 mₑ. A heavier mass is only rough, and the interpolation's noise can make it far too light.", "These masses can depend strongly on the U, and with the same U two codes differed by a quarter in one of our tests. Real carriers in such a crystal may hop as small polarons, which are left out.", "The remaining notes are on the crystal's structure and ground state.", "r²SCAN+U can choose the wrong magnetic order, or give one to a crystal that really has none."], "caution": "Some of these results are doubtful; see the notes after them.", "values": {"electron_mass_mₑ": "over 50", "electron_masses_by_direction_mₑ": {"along c": "over 50", "along a": "over 50", "along b": "over 50"}, "electron_density_of_states_mass_mₑ": 22, "effective_density_of_conduction_states_at_300_K_per_cm3": 2.6e+21, "distance_to_the_next_conduction_band_of_its_spin_eV": 1.96, "hole_mass_mₑ": 3.9, "hole_masses_by_direction_mₑ": {"along c": 2.6, "along a": 2.7, "along b": "over 50"}, "hole_density_of_states_mass_mₑ": 6.0, "effective_density_of_valence_states_at_300_K_per_cm3": 3.7e+20, "distance_to_the_next_valence_band_of_its_spin_eV": 0.06}, "structure": {"cell": {"a": 6.859, "b": 7.176, "c": 6.385}, "sites": [["Na", "4k", 0, 0, 0.2383], ["Ni", "2b", 0.5, 0, 0], ["Rh", "2c", 0.5, 0, 0.5], ["F", "4g", 0.225, 0, 0], ["F", "4h", 0.2242, 0, 0.5], ["F", "8n", 0, 0.3231, 0.2704]], "relaxed_in": "r²SCAN+U (U = 2.4 eV on Ni)", "starting_structure": "a calculated one from the Alexandria database"}, "ground_state": {"method": "r²SCAN+U", "program": "dft", "energy_above_hull_meV_per_atom": 66, "magnetic_order": "antiferromagnetic", "kind_of_order_is_decided_in_this_method": false}, "notes_on_the_results": {"notes": ["Electrons: 61 mₑ along c, 70 along a and 3400 along b, with a harmonic mean of 97. Their density-of-states mass, with all bands and valleys, is 21.9 mₑ. At the edge's own wavevector, the next band of its spin lies 1.99 eV higher. Among the states within 0.1 eV of the edge, that vertical distance falls to about 1.96 eV.", "Holes: 2.58 mₑ along c, 2.66 along a and 990 along b, with a harmonic mean of 3.92. Their density-of-states mass, with all bands and valleys, is 5.99 mₑ. At the edge's own wavevector, the next band of its spin lies 0.21 eV lower. Among the states within 0.1 eV of the edge, that vertical distance falls to about 0.06 eV.", "The gap of these bands, 0.26 eV, is well under HSE06's, 1.48, but HSE06 can overstate the gaps of such compounds, so either may be the nearer.", "The real crystal may be a metal, without these band edges.", "The magnetic cell is twice as large as the crystal's primitive cell. That folds the bands, so the next band can be the same one, brought from another wavevector.", "The remaining notes are on the crystal's structure and ground state.", "The magnetic order is undecided, since the lowest states are too close to rank with confidence.", "The crystal has moments on Rh, which has no U, and in our tests on such compounds so narrow a gap in r²SCAN+U was typically a seventh of HSE06's.", "The ground state leaves out spin–orbit coupling, which is strong on Rh, and can change or remove the moments, and with them the order and any gap."], "on_the_method": {"known_error": "We have no test on magnets or on bands as narrow as its electrons' and holes', whose masses depend strongly on the functional and the U, and whose real carriers often hop as small polarons."}}, "run_times": {"this_property": ["r²SCAN+U single point with band energies, 4 runs (24 atoms, 128 k-points, spin-polarised): from 55 s (bands at 201 k-points) to 71 s (bands at 320 k-points) on 16 vCPUs (Intel Xeon), summing to 4.2 min.", "BoltzTraP2, band interpolation and Boltzmann transport (24 atoms, 10 bands, 203 irreducible k-points): 3 s on 4 vCPUs (AMD EPYC).", "Together these used 68 vCPU-minutes."]}}